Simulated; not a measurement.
{"formula": "Ti3Fe4Ge2Si2", "space_group": "Immm", "property": "plasma frequency and Fermi velocity", "method": {"name": "r²SCAN", "program": "The DFT code and BoltzTraP2 26.3.1", "known_error": "In our tests on 28 metals, its plasma frequencies missed the measured ones by 13% in the median and were mostly too high, most of all in the magnets Fe and FeSn, at 1.7 and 2.6 times the measured."}, "notes": ["BoltzTraP2 interpolated the bands from 249 irreducible k-points. The sums over the Fermi surface are at 300 K, without spin–orbit coupling. The plasma frequency is Drude's, unscreened. All electrons are taken to have one mean free path λ, which isn't calculated. Correlations that make electrons heavier are left out.", "These are the figures of the magnetic order that is given, and can change much with that order.", "The remaining notes are on the crystal's structure and ground state.", "r²SCAN puts the magnetic metals Cr, Fe and Co too low in energy beside many of their compounds, so one that has been made can seem unstable, most of all where that element is among its competing phases.", "r²SCAN can give a metal moments that are too large, or that the real one lacks, and can choose the wrong order."], "caution": "The crystal's structure or ground state is in some doubt; see the notes after the results.", "structure": {"cell": {"a": 3.621, "b": 6.67, "c": 12.531}, "sites": [["Ti", "2a", 0, 0, 0], ["Ti", "4j", 0.5, 0, 0.3749], ["Fe", "8l", 0, 0.3007, 0.32], ["Ge", "4h", 0, 0.1967, 0.5], ["Si", "4i", 0, 0, 0.2197]], "relaxed_in": "r²SCAN", "starting_structure": "a guess, made by putting other elements into a known structure and scaling its cell"}, "values": {"plasma_frequency_eV": 2.14, "rms_fermi_velocity_1e5_m_per_s": 2.72, "resistivity_times_mean_free_path_1e-16_ohm_m2": 31.4, "lowest_plasma_frequency_eV": 1.27, "highest_plasma_frequency_eV": 2.58, "resistivity_times_mean_free_path_along_best_axis_1e-16_ohm_m2": 24.1, "resistivity_times_mean_free_path_along_worst_axis_1e-16_ohm_m2": 76.1, "spin_polarisation_of_current_percent": 1}, "ground_state": {"method": "r²SCAN", "program": "dft", "energy_above_hull_meV_per_atom": 67, "magnetic_order": "ferromagnetic", "kind_of_order_is_decided_in_this_method": false}, "notes_on_the_results": {"notes": ["The plasma frequency is 2.58 eV along a, 2.35 along b and 1.27 along c, with a root mean square of 2.14.", "The resistivity times λ is 24.1 × 10⁻¹⁶ Ω m² along a, 24.5 along b and 76.1 along c, with a harmonic mean of 31.4.", "The mean plasma frequency is 1.52 eV for the majority spin and 1.51 eV for the minority spin, which add in squares. In these sums the two spins have 0.13 and 0.20 states per eV and atom, with root-mean-square velocities of 3.07 and 2.47 × 10⁵ m/s. With one relaxation time, the current's spin polarisation is 1%, in favour of the majority spin.", "The remaining notes are on the crystal's structure and ground state.", "The magnetic order is undecided, since the lowest states are too close to rank with confidence."]}, "run_times": {"this_property": ["r²SCAN single point with band energies, 3 runs (11 atoms, 648 k-points, spin-polarised): from 16 s (bands at 98 k-points) to 38 s (bands at 320 k-points) on 16 vCPUs (AMD EPYC), summing to 81 s.", "BoltzTraP2, band interpolation and Boltzmann transport, 2 runs (11 atoms): 5 s (13 bands, 98 irreducible k-points) and 5 s (14 bands, 249 irreducible k-points) on 4 vCPUs (AMD EPYC).", "Together these used 22 vCPU-minutes."]}}